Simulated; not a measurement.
{"formula": "Zr2Zn", "space_group": "I4/mmm", "property": "surface energy and work function", "of": {"face": "(1 0 3)", "termination": "Zr2Zn, with Zr2Zn at 2.48 Å beneath it as cut"}, "method": {"name": "r²SCAN on a slab", "program": "dft", "known_error": "In our r²SCAN tests, work functions were 0.2 eV too low on average and up to 0.7 (37 faces of 16 crystals), and five elements' mean surface energies within 21% of measurement; compounds' are untested."}, "notes": ["The surface stress is rough: in our test on one face of a metal, it went from 0.8 to 1.9 N/m with the mesh and the thickness.", "The cut breaks 20.3 Zr–Zr (3.15 to 3.53 Å), 16.2 Zr–Zn (2.92 Å) and 4.1 Zn–Zn (3.29 Å) bonds per nm², for the two new faces together.", "The slab is bare and stoichiometric. A learned potential (PET-OMat) chose its cut and starting positions, from which r²SCAN relaxed it. A reconstruction may have been missed, and no other thickness was tried."], "values": {"surface_energy_J_per_m2": 1.67, "work_function_eV": 4.18, "tensile_surface_stress_averaged_over_directions_N_per_m": 1.8, "outer_atoms_move_out_from_slab_middle_A": {"Zr": -0.11, "Zn": 0.04}}, "structure": {"cell": {"a": 3.289, "c": 11.32}, "sites": [["Zr", "4e", 0, 0, 0.3439], ["Zn", "2a", 0, 0, 0]], "relaxed_in": "r²SCAN", "starting_structure": "a calculated one from the Materials Project", "slab": {"atoms": 18, "thickness_A": 14.9, "surface_cell": {"a": 3.29, "b": 7.69, "gamma": 102.4}}}, "ground_state": {"method": "r²SCAN", "program": "dft", "energy_above_hull_meV_per_atom": 18, "magnetic_order": "none"}, "run_times": {"this_property": ["The learned potential PET-OMat, first guess at the structure, which DFT may not use (3 atoms): 12 s on 4 vCPUs (AMD EPYC).", "The learned potential PET-OMat, screening and relaxations of candidate slabs, 4 runs (at most 112 atoms): from 19 s (1 face) to 77 s (13 faces) on 16 vCPUs, summing to 2.8 min.", "r²SCAN relaxation in a fixed cell, 2 runs (cell with vacuum): 27 s (15 atoms, 66 k-points, 5 steps) and 41 s (18 atoms, 55 k-points, 7 steps) on 16 vCPUs.", "r²SCAN single point, 2 runs (cell with vacuum): 28 s (18 atoms, 136 k-points) and 51 s (15 atoms, 153 k-points) on 16 vCPUs.", "r²SCAN single point, 4 runs: from 26 s (3 atoms, 3,468 k-points) to 44 s (9 atoms, 289 k-points, cell with vacuum) on 4 vCPUs, summing to 2.4 min.", "r²SCAN relaxation in a fixed cell (9 atoms, 121 k-points, cell with vacuum, 3 steps): 19 s on 4 vCPUs (Intel Xeon Platinum 8488C).", "Together these used 95 vCPU-minutes.", "These runs were for 3 cuts of its faces together."]}}